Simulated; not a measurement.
{"formula": "AgBi3O4Cl2", "space_group": "Amm2", "property": "electric field gradients and quadrupole couplings", "method": {"name": "r²SCAN", "program": "dft", "known_error": "In our tests on 74 crystals, 83 quadrupole couplings of various elements lay typically 10% from the measured ones, and within 25% four times in five, though small ones can be far off."}, "notes": ["The gradients are for atoms at rest. Vzz is the tensor's principal value of largest size. A coupling is the size of eQVzz/h, for the isotope's tabulated quadrupole moment Q (Stone, IAEA, INDC(NDS)-0833, 2021, and for Bi arXiv:2503.19488). A site's number counts its element's sites in the structure's order. The gradients are calculated with harder PAW data than usual, which can change the gradients at elements other than Bi by about a tenth.", "Spin–orbit coupling is left out, which can move the gradients at and beside Bi. In our tests it moved some heavy elements' by next to nothing, and Bi's in Bi₂Se₃ by over half.", "The remaining notes are on the crystal's structure and ground state.", "r²SCAN puts Cu's and Ag's filled d levels too high, so such a compound's gap is typically 0.8 to 1.5 eV too narrow, and can close.", "With spin–orbit coupling a gap in r²SCAN is usually too narrow, so it needn't be nearer the real one than the gap without."], "caution": "The crystal's structure or ground state is in some doubt; see the notes after the results.", "structure": {"cell": {"a": 5.5, "b": 5.517, "c": 12.144}, "sites": [["Ag", "2a", 0, 0, 0], ["Bi", "2a", 0, 0, 0.2879], ["Bi", "2b", 0.5, 0, 0.4754], ["Bi", "2b", 0.5, 0, 0.79], ["O", "8f", 0.2574, 0.2415, 0.379], ["Cl", "2a", 0, 0, 0.6346], ["Cl", "2b", 0.5, 0, 0.123]], "relaxed_in": "r²SCAN", "starting_structure": "a calculated one, made by putting other elements into a structure from the Materials Project or the Crystallography Open Database and relaxing it with the learned potential PET-OMat"}, "values": {"sites": {"Ag": {"Vzz_1e21_V_per_m2": 2.95, "asymmetry": 0.25}, "Bi1": {"Vzz_1e21_V_per_m2": -23.7, "asymmetry": 0.58, "Vzz_axis": "along c", "isotope": "209Bi", "quadrupole_coupling_size_MHz": 242, "highest_NQR_line_MHz": 39.2}, "Bi2": {"Vzz_1e21_V_per_m2": -44.3, "asymmetry": 0.02, "Vzz_axis": "along c", "isotope": "209Bi", "quadrupole_coupling_size_MHz": 452, "highest_NQR_line_MHz": 75.3}, "Bi3": {"Vzz_1e21_V_per_m2": -24.0, "asymmetry": 0.59, "Vzz_axis": "along c", "isotope": "209Bi", "quadrupole_coupling_size_MHz": 244, "highest_NQR_line_MHz": 39.6}, "O": {"Vzz_1e21_V_per_m2": -5.54, "asymmetry": 0.24, "isotope": "17O", "quadrupole_coupling_size_MHz": 3.43, "highest_NQR_line_MHz": 1.02}, "Cl1": {"Vzz_1e21_V_per_m2": 0.67, "asymmetry": 0.15, "isotope": "35Cl", "quadrupole_coupling_size_MHz": 1.32, "highest_NQR_line_MHz": 0.662}, "Cl2": {"Vzz_1e21_V_per_m2": 1.23, "asymmetry": 0.24, "isotope": "35Cl", "quadrupole_coupling_size_MHz": 2.42, "highest_NQR_line_MHz": 1.22}}}, "ground_state": {"method": "r²SCAN", "program": "dft", "energy_above_hull_meV_per_atom": 7, "magnetic_order": "none"}, "notes_on_the_results": {"notes": ["By Löwdin's projections, Bi1's p orbital along the axis of Vzz holds 0.67 electrons, and the two across it 0.54 each on average; Bi2's p orbital along the axis of Vzz holds 0.71 electrons, and the two across it 0.52 each on average; Bi3's p orbital along the axis of Vzz holds 0.67 electrons, and the two across it 0.54 each on average. These counts move charge from anions to cations, so they compare only between sites with like neighbours, and to about 0.03 electron. In our tests an imbalance of under 0.2 electron followed the gradient poorly.", "The remaining notes are on the crystal's structure and ground state.", "Another structure of this formula, one built by analogy with a form of LiBi₃O₄Cl₂, in space group Cmcm, lies 6 meV per atom below the crystal."]}, "run_times": {"this_property": ["r²SCAN single point with electric field gradients (10 atoms, 200 k-points, 800 eV cutoff): 61 s on 4 vCPUs (Intel Xeon).", "r²SCAN single point (10 atoms, 200 k-points): 26 s on 4 vCPUs (Intel Xeon).", "Together these used 5.8 vCPU-minutes."]}}